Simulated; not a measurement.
{"formula": "CH5FO4PSc", "space_group": "P2_12_12_1", "property": "electronic permittivity and Born charges", "method": {"name": "HSE06 perturbation theory, with the ions held, on the structure from r²SCAN+rVV10", "program": "dft", "known_error": "In our tests of HSE06 on 19 crystals without moments, the electronic permittivity was typically 2% from the measured one, and at worst 35% too low, but no tested crystal was molecular or hydrogen-bonded."}, "notes": ["The indices and the reflectance, at normal incidence, hold well below the gap and above the vibrations, and the polarisability is by Clausius and Mossotti's relation. A single permittivity is a mean over directions, and the single index and the reflectance follow from the mean electronic permittivity. The principal indices are listed lowest first, and the birefringence is their spread.", "Tensors have x along a and y in the plane of a and b, and a Born tensor is that of the atom at its site's listed position, with a row for each direction of the field. An element's sites are numbered in the structure's order.", "The structure's stability wasn't tested in HSE06.", "The remaining notes are on the crystal's structure and ground state.", "The gap in r²SCAN+rVV10 is typically 20 to 30% too narrow, by our tests."], "values": {"electronic_permittivity": 2.52, "refractive_index": 1.59, "principal_refractive_indices": [1.582, 1.587, 1.593], "birefringence": 0.011, "reflectance_below_the_gap": 0.052, "electronic_polarisability_Å3_per_formula_unit": 10.3, "electronic_permittivity_tensor": [[2.5, 0, 0], [0, 2.54, 0], [0, 0, 2.52]], "born_charges_e": [{"site": "Sc", "mean": 3.86, "tensor": [[3.73, 0.52, -0.22], [0.26, 3.92, -0.16], [-0.37, 0.07, 3.92]]}, {"site": "H1", "mean": 0.53, "tensor": [[0.73, 0.1, 0.12], [0.13, 0.42, -0.01], [0.17, 0.03, 0.43]]}, {"site": "H2", "mean": 0.08, "tensor": [[0.06, -0.06, 0.01], [-0.01, 0.06, 0.06], [-0.02, 0.03, 0.13]]}, {"site": "H3", "mean": 0.1, "tensor": [[0.12, 0.01, 0.01], [0, 0.11, -0.03], [-0.01, 0.04, 0.08]]}, {"site": "H4", "mean": 0.07, "tensor": [[0.01, 0.07, -0.03], [0.03, 0.09, -0.02], [-0.06, 0.01, 0.13]]}, {"site": "H5", "mean": 0.66, "tensor": [[0.98, -0.23, -0.35], [-0.28, 0.46, 0.07], [-0.37, 0.06, 0.53]]}, {"site": "C", "mean": -0.49, "tensor": [[-0.37, 0.05, -0.04], [0.06, -0.58, 0.09], [-0.08, 0.07, -0.51]]}, {"site": "P", "mean": 3.34, "tensor": [[3.45, 0.08, -0.19], [0, 3.23, 0.61], [0.23, 0.51, 3.34]]}, {"site": "O1", "mean": -1.92, "tensor": [[-2.21, -0.72, 0.42], [-0.66, -2.06, 0.7], [0.29, 0.6, -1.49]]}, {"site": "O2", "mean": -1.88, "tensor": [[-1.12, 0.05, 0], [0.08, -1.66, -0.93], [-0.02, -0.88, -2.86]]}, {"site": "O3", "mean": -1.17, "tensor": [[-1.2, 0.1, 0.19], [0.07, -1.06, -0.25], [0.14, -0.29, -1.24]]}, {"site": "O4", "mean": -1.9, "tensor": [[-2.03, -0.9, 0.25], [-0.78, -2.14, 0.52], [0.36, 0.58, -1.52]]}, {"site": "F", "mean": -1.29, "tensor": [[-2.16, -0.06, 0.05], [0.09, -0.8, -0.07], [-0.15, -0.07, -0.92]]}]}, "structure": {"cell": {"a": 7.41, "b": 8.061, "c": 8.557}, "sites": [["Sc", "4a", 0.1358, 0.2427, 0.482], ["H", "4a", 0.0311, 0.0176, 0.2425], ["H", "4a", 0.0548, 0.1864, 0.9329], ["H", "4a", 0.1823, 0.3161, 0.0606], ["H", "4a", 0.2131, 0.7789, 0.3965], ["H", "4a", 0.2413, 0.0343, 0.2175], ["C", "4a", 0.1628, 0.2782, 0.9393], ["P", "4a", 0.1098, 0.4554, 0.8235], ["O", "4a", 0.0631, 0.0356, 0.611], ["O", "4a", 0.0733, 0.4036, 0.6549], ["O", "4a", 0.1383, 0.0752, 0.2789], ["O", "4a", 0.2293, 0.4243, 0.3329], ["F", "4a", 0.121, 0.7819, 0.0873]], "relaxed_in": "r²SCAN+rVV10", "starting_structure": "a measured one from the Crystallography Open Database"}, "ground_state": {"method": "r²SCAN+rVV10", "program": "dft", "energy_above_hull_meV_per_atom": 32, "magnetic_order": "none"}, "run_times": {"this_property": ["HSE06 single point (52 atoms, 8 k-points): 53 s on 16 vCPUs (Intel Xeon).", "HSE06 DFPT permittivity and Born charges with their ground state (52 atoms, 8 k-points, further k-points of its own for the field's response): 1.8 min on 32 vCPUs (Intel Xeon).", "Together these used 73 vCPU-minutes."]}}